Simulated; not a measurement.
{"formula": "NaCa2AsO", "space_group": "P4/mmm", "property": "spin–orbit splittings at the band edges", "method": {"name": "r²SCAN with spin–orbit coupling", "program": "dft", "known_error": "In our tests on 11 semiconductors with no atom heavier than tellurium, r²SCAN's split-off energies were typically 5% under the measured ones (in Carrier and Wei, arXiv:cond-mat/0403409), while its gaps are usually too narrow, and its spin splittings have had only one test against measurement (Sakano et al., arXiv:1205.3005)."}, "notes": ["The bands, and so the gap, were made self-consistent with spin–orbit coupling, with no atom moved.", "The crystal has an inversion, which with time reversal keeps every level twofold, so no band's spins are split.", "The remaining notes are on the crystal's structure and ground state.", "The gap in r²SCAN is typically 20 to 30% too narrow, by our tests."], "structure": {"cell": {"a": 4.666, "c": 4.444}, "sites": [["Na", "1a", 0, 0, 0], ["Ca", "2e", 0, 0.5, 0.5], ["As", "1c", 0.5, 0.5, 0], ["O", "1b", 0, 0, 0.5]], "relaxed_in": "r²SCAN", "starting_structure": "a calculated one from the Alexandria database"}, "values": {"r²SCAN_gap_without_the_coupling_eV": 1.3, "r²SCAN_gap_with_the_coupling_eV": 1.26, "valence_top_at": "Γ", "conduction_bottom_at": "Γ", "valence_split_off_energy_eV": 0.23, "valence_spin_splitting_meV": 0, "valence_spin_splitting_coefficient_α_eV_Å": 0, "conduction_spin_splitting_meV": 0, "conduction_spin_splitting_coefficient_α_eV_Å": 0}, "ground_state": {"method": "r²SCAN", "program": "dft", "energy_above_hull_meV_per_atom": 50, "magnetic_order": "none"}, "notes_on_the_results": {"notes": ["Without the coupling, the valence edge at Γ has three levels within 168 meV. With it, the second pair of levels there lies 137 meV lower than the first, and the third 328 meV lower. That fits one threefold level which the crystal field has split, with a split-off energy of 228 meV, though the levels' orbitals weren't examined.", "Without the coupling, the conduction edge isn't a threefold level that lies clear of the other bands, so it gets no split-off energy."]}, "run_times": {"this_property": ["r²SCAN+SOC single point with band energies (5 atoms, 5×5×5 k-mesh, with a search for the band edges over many further k-points): 5 s on 16 vCPUs (Intel Xeon)."]}}